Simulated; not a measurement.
{"formula": "ZnGeP2", "space_group": "I-42d", "property": "the optical frequencies, with the atoms that move in each", "method": {"name": "lattice dynamics at Γ, starting from the crystal as relaxed in LDA", "program": "our DFT code", "run_in": "LDA", "as_run": ["Our DFT code calculated the vibrations at Γ by perturbation theory in LDA, for the relaxed crystal."], "in_general": "The harmonic frequencies at the zone centre of the primitive cell are calculated in the ground state's own method and magnetic order, for a metal or an insulator. They leave out the longitudinal shift, anharmonicity and the rest of the zone, so they can't show that a crystal is stable. Against 15 or more crystals' measurements, r²SCAN's and HSE06's highest frequency was typically 2 or 3% off, more if soft. Our DFT code gives the force constants, or VASP the forces on displaced atoms, from which our own scripts take them. The scripts impose the crystal's symmetry and the acoustic sum rule, and find the modes."}, "notes": ["Our DFT code calculated the vibrations at Γ by perturbation theory in LDA, for the relaxed crystal."], "values": {"lowest_optical_vibration_at_Γ_in_cm⁻¹": 96, "highest_vibration_at_Γ_without_the_longitudinal_shift_in_cm⁻¹": 393}, "structure": {"cell": {"a": 5.373, "c": 10.626}, "sites": [["Zn", "4a", 0, 0, 0], ["Ge", "4b", 0, 0, 0.5], ["P", "8d", 0.2504, 0.25, 0.125]], "relaxed_in": "LDA", "starting_structure": "a measured one from the Crystallography Open Database"}, "notes_on_the_results": {"notes": ["Optical vibrations at Γ in cm⁻¹, each with the element that has the largest share of its kinetic energy: 96 (×2, 57% Zn), 122 (47% Zn), 124 (61% Zn), 140 (×2, 52% Ge), 207 (×2, 55% Zn), 244 (63% Ge), 326 (100% P), 328 (100% P), 340 (×2, 79% P), 349 (73% P), 362 (100% P), 367 (×2, 73% P), 377 (×2, 73% P), 386 (84% P), 393 (82% P). In a polar crystal these are the transverse frequencies.", "Each element's frequency in cm⁻¹, if one of its atoms moved in every primitive cell, all in step, with the other atoms held, as a root mean square over sites and directions: Zn 184, Ge 222 and P 328. The root mean square of all the frequencies at Γ, with the three acoustic ones as zero, is 273 cm⁻¹."]}, "run_times": {"this_calculation": ["Our DFT code, LDA DFPT Γ-point phonons with their ground state (8 atoms, 147 k-points): 50 s on 16 vCPUs (Intel Xeon)."]}}